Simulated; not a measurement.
{"formula": "Ba3Pd7Au2", "space_group": "R-3m", "property": "Mössbauer parameters", "of": {"nucleus": "197Au"}, "method": {"name": "r²SCAN", "program": "dft", "known_error": "Those of linear gold(I) were 11 to 38% too small, and those of square-planar gold(III) up to 1.9 mm/s off, most of all where the measured one is near zero."}, "notes": ["Spin–orbit coupling is left out, which can move the gradients at and beside Au. In our tests it moved some heavy elements' by next to nothing, and Bi's in Bi₂Se₃ by over half.", "The line was fitted to shifts from −1.47 to +2.45 mm/s, so one outside that range may be further off."], "values": {"sites": {"Au": {"isomer_shift_mm_per_s": null, "quadrupole_splitting_mm_per_s": -3.01, "Vzz_1e21_V_per_m2": -28.4, "asymmetry": 0, "Vzz_axis": "along c"}}}, "structure": {"cell": {"a": 5.669, "c": 27.123}, "sites": [["Ba", "3a", 0, 0, 0], ["Ba", "6c", 0, 0, 0.139], ["Pd", "3b", 0, 0, 0.5], ["Pd", "18h", 0.1663, 0.8337, 0.4161], ["Au", "6c", 0, 0, 0.3326]], "relaxed_in": "r²SCAN", "starting_structure": "a calculated one from the Alexandria database"}, "ground_state": {"method": "r²SCAN", "program": "dft", "energy_above_hull_meV_per_atom": 0, "magnetic_order": "none"}, "notes_on_the_results": {"notes": ["The parameters are for atoms at rest. Velocities are for the γ ray of 77.3 keV. The splitting has the sign of eQVzz, for the ground level's tabulated quadrupole moment Q of +547 mb (Stone, IAEA, INDC(NDS)-0833, 2021).", "At Au the isomer shift comes out as +3.49 mm/s.", "By Löwdin's projections in the DFT code, Au's d orbitals hold 9.71 electrons, and dxy + dx²−y² − (dxz + dyz)/2 − dz² is +0.04, with z along the axis of Vzz. These counts move charge from anions to cations, so they compare only between sites with like neighbours, and to about 0.03 electron. A positive imbalance makes Vzz more positive, but uneven p orbitals, which aren't counted, often outweigh it.", "The isomer shift is against a source in Pt, from the density at the nucleus by a straight line that is fitted to the measured shifts of 12 sites. It misses those by nearly a fifth of their range, so the shift isn't given as a value."]}, "run_times": {"this_property": ["r²SCAN single point with electric field gradients (12 atoms, 864 k-points): 3.5 min on 4 vCPUs (Intel Xeon).", "r²SCAN single point with electric field gradients on a coarser k-mesh as a check (12 atoms, 392 k-points): 29 s on 4 vCPUs (Intel Xeon).", "r²SCAN single point (12 atoms, 392 k-points): 46 s on 4 vCPUs (AMD EPYC).", "Together these used 19 vCPU-minutes."]}}